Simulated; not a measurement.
{"formula": "La4RhO7", "space_group": "C2/m", "property": "band gap", "method": {"name": "HSE06, without phonons or spin–orbit coupling", "program": "dft", "known_error": "In our one test on a magnet of a 4d or 5d metal HSE06's gap was about 2 eV wider than the measured one, and in 44 magnetic insulators of 3d metals it missed by 0.7 eV on average."}, "notes": ["The least direct gap is taken within one spin.", "An atomic sphere holds only a third to three quarters of a 4d or 5d ion's spin.", "Coordinates of k are in the reciprocal axes of the conventional cell.", "The remaining notes are on the crystal's structure and ground state.", "Without a U, r²SCAN can turn an insulating oxide or halide with moments into a metal.", "r²SCAN can give a metal moments that are too large, or that the real one lacks, and can choose the wrong order."], "caution": "Some of these results are doubtful; see the notes after them.", "structure": {"cell": {"a": 13.571, "b": 3.972, "c": 9.44, "beta": 133.15}, "sites": [["La", "4i", 0.2504, 0, 0.841], ["La", "4i", 0.4162, 0, 0.6142], ["Rh", "2a", 0, 0, 0], ["O", "2b", 0, 0.5, 0], ["O", "4i", 0.0896, 0, 0.8932], ["O", "4i", 0.2047, 0, 0.5564], ["O", "4i", 0.3717, 0, 0.3081]], "relaxed_in": "r²SCAN", "starting_structure": "a calculated one from the Alexandria database"}, "values": {"band_gap_eV": 0.74, "gap_type": "indirect", "valence_top_at": "zone-boundary point k = (0.5, 0.5, −0.5)", "conduction_bottom_at": "Γ", "least_direct_gap_eV": 1.41, "least_direct_gap_at": "Γ", "sizes_of_the_largest_moments_within_atomic_spheres_μB": {"Rh": 0.64}}, "ground_state": {"method": "r²SCAN", "program": "dft", "energy_above_hull_meV_per_atom": 31, "band_gap_eV": 0.0, "magnetic_order": "ferromagnetic", "kind_of_order_is_decided_in_this_method": false}, "notes_on_the_results": {"notes": ["Both edges belong to the minority spin.", "HSE06's state is the lower of two that were found with the d or f orbitals filled differently, by 6 meV per atom.", "HSE06 can hold up moments and open a false gap in a compound of a 4d or 5d metal that is really a metal, as many ruthenates and molybdates are.", "The structure was relaxed as a metal's, since r²SCAN leaves it no gap.", "The remaining notes are on the crystal's structure and ground state.", "The magnetic order is undecided, since the lowest states are too close to rank with confidence.", "The ground state leaves out spin–orbit coupling, which is strong on Rh, and can change or remove the moments, and with them the order and any gap."]}, "run_times": {"this_property": ["HSE06 single point with band energies, 3 runs (12 atoms, 81 k-points, spin-polarised): from 5.5 min (bands at 9 k-points) to 7.7 min (bands at 7 k-points) on 16 vCPUs (AMD EPYC), summing to 19 min.", "PBEsol+U single point, 3 runs (12 atoms, 24 k-points, spin-polarised): 6 to 9 s each on 4 vCPUs, summing to 22 s.", "PBEsol+U search for the lowest filling of the orbitals (12 atoms, 24 k-points, spin-polarised, light settings): 60 s on 4 vCPUs (Intel Xeon 6975P-C).", "PBEsol+U single point (12 atoms, 24 k-points, spin-polarised): 21 s on 4 vCPUs (Intel Xeon 6975P-C).", "Together these used 5.3 vCPU-hours."]}}